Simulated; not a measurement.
{"series": "Ions by the loss of Cl from MCl2(NH2)2, in the gas", "what_changes": "the central atom, M", "about": "These values are gathered from the members' own records, and the series may have further members that aren't given here. A pair of members is compared in the methods that have both. The methods disagree on it if two put it in opposite orders, each by more than any stated margin, and it's otherwise too close to tell if one is within that margin. Signs are counted likewise. A percentage is null where the mean size is within the margin. Agreement between methods doesn't show that they're right.", "quantities": [{"quantity": "the threshold at 0 K of dissociative attachment, with the electron on what is lost, in eV", "methods_and_checks": ["A threshold is the least energy that an electron has to bring for the parts at rest, with no barrier or resonance calculated, and a negative one means that the step gives out energy. Single points in PySCF, in a triple-zeta basis with diffuse functions (quadruple zeta for CCSD(T)), on ωB97X-D3(BJ) structures, with a shared spin–orbit shift and, unless the value is vertical, zero-point energy. A member may never have been made. Each ion has the lowest form that any start reached. Other isomers weren't searched for, and may lie lower. Thresholds of attachment aren't checked against measurements."], "members": [{"member": "e⁻ + TiCl2(NH2)2 → TiCl(NH2)2 + Cl⁻", "note": "ωB97M-V is 0.35 eV from CCSD(T) for this value, so the main value is unsure.", "ωB97M-V": 0.49, "PBE0-D3(BJ)": 0.68, "r²SCAN-D4": 0.92, "B2GP-PLYP-D3(BJ)": 0.86, "CCSD(T)": 0.84}, {"member": "e⁻ + ZrCl2(NH2)2 → ZrCl(NH2)2 + Cl⁻", "ωB97M-V": 1.51, "PBE0-D3(BJ)": 1.52, "r²SCAN-D4": 1.52, "B2GP-PLYP-D3(BJ)": 1.62, "CCSD(T)": 1.56}, {"member": "e⁻ + HfCl2(NH2)2 → HfCl(NH2)2 + Cl⁻", "ωB97M-V": 1.82, "PBE0-D3(BJ)": 1.79, "r²SCAN-D4": 1.79, "B2GP-PLYP-D3(BJ)": 1.9, "CCSD(T)": 1.82}, {"member": "e⁻ + SiCl2(NH2)2 → SiCl(NH2)2 + Cl⁻", "ωB97M-V": 1.45, "PBE0-D3(BJ)": 1.31, "r²SCAN-D4": 1.24, "B2GP-PLYP-D3(BJ)": 1.37, "CCSD(T)": 1.43}, {"member": "e⁻ + GeCl2(NH2)2 → GeCl(NH2)2 + Cl⁻", "ωB97M-V": 0.53, "PBE0-D3(BJ)": 0.53, "r²SCAN-D4": 0.44, "B2GP-PLYP-D3(BJ)": 0.58, "CCSD(T)": 0.63}, {"member": "e⁻ + SnCl2(NH2)2 → SnCl(NH2)2 + Cl⁻", "ωB97M-V": 0.21, "PBE0-D3(BJ)": 0.18, "r²SCAN-D4": 0.07, "B2GP-PLYP-D3(BJ)": 0.22, "CCSD(T)": 0.3}], "agreement": {"margin": 0.05, "all methods": {"on_each_member's_sign": {"agree": 6, "disagree": 0}, "on_each_pair's_order": {"agree": 14, "disagree": 0, "too_close_to_tell": 1}}, "PBE0-D3(BJ) against ωB97M-V": {"on_each_member's_sign": {"agree": 6, "disagree": 0}, "on_each_pair's_order": {"agree": 14, "disagree": 0, "too_close_to_tell": 1}, "mean_difference": 0.0, "mean_absolute_difference_as_percent_of_the_mean_size": 6.7, "mean_absolute_difference_in_changes_between_members_as_percent_of_their_mean_size": 15.0}, "r²SCAN-D4 against ωB97M-V": {"on_each_member's_sign": {"agree": 6, "disagree": 0}, "on_each_pair's_order": {"agree": 14, "disagree": 0, "too_close_to_tell": 1}, "mean_difference": -0.005, "mean_absolute_difference_as_percent_of_the_mean_size": 15.1, "mean_absolute_difference_in_changes_between_members_as_percent_of_their_mean_size": 30.8}, "B2GP-PLYP-D3(BJ) against ωB97M-V": {"on_each_member's_sign": {"agree": 6, "disagree": 0}, "on_each_pair's_order": {"agree": 14, "disagree": 0, "too_close_to_tell": 1}, "mean_difference": 0.09, "mean_absolute_difference_as_percent_of_the_mean_size": 11.6, "mean_absolute_difference_in_changes_between_members_as_percent_of_their_mean_size": 21.4}, "CCSD(T) against ωB97M-V": {"on_each_member's_sign": {"agree": 6, "disagree": 0}, "on_each_pair's_order": {"agree": 14, "disagree": 0, "too_close_to_tell": 1}, "mean_difference": 0.095, "mean_absolute_difference_as_percent_of_the_mean_size": 10.1, "mean_absolute_difference_in_changes_between_members_as_percent_of_their_mean_size": 18.2}}}, {"quantity": "the threshold at 0 K of dissociative ionisation, in eV", "methods_and_checks": ["A threshold is the least energy that an electron has to bring for the parts at rest, with no barrier or resonance calculated, and a negative one means that the step gives out energy. Single points in PySCF, in a triple-zeta basis with diffuse functions (quadruple zeta for CCSD(T)), on ωB97X-D3(BJ) structures, with a shared spin–orbit shift and, unless the value is vertical, zero-point energy. A member may never have been made. Each ion has the lowest form that any start reached. Other isomers weren't searched for, and may lie lower. The check that follows covers only the members that are marked as within it. On 16 measured thresholds of dissociative ionisation (of halomethanes, three hydrides and three carbonyls), ωB97M-V is off by a mean of 0.25 eV (2.1%), which passes the limit of 3% that was set beforehand, as do its trends."], "members": [{"member": "e⁻ + TiCl2(NH2)2 → TiCl(NH2)2⁺ + Cl + 2 e⁻", "ωB97M-V": 11.44, "PBE0-D3(BJ)": 11.42, "r²SCAN-D4": 11.49, "B2GP-PLYP-D3(BJ)": 11.44, "CCSD(T)": 11.54}, {"member": "e⁻ + ZrCl2(NH2)2 → ZrCl(NH2)2⁺ + Cl + 2 e⁻", "ωB97M-V": 11.52, "PBE0-D3(BJ)": 11.45, "r²SCAN-D4": 11.5, "B2GP-PLYP-D3(BJ)": 11.54, "CCSD(T)": 11.56}, {"member": "e⁻ + HfCl2(NH2)2 → HfCl(NH2)2⁺ + Cl + 2 e⁻", "ωB97M-V": 11.82, "PBE0-D3(BJ)": 11.74, "r²SCAN-D4": 11.83, "B2GP-PLYP-D3(BJ)": 11.83, "CCSD(T)": 11.82}, {"member": "e⁻ + SiCl2(NH2)2 → SiCl(NH2)2⁺ + Cl + 2 e⁻", "ωB97M-V": 11.09, "PBE0-D3(BJ)": 11.09, "r²SCAN-D4": 11.11, "B2GP-PLYP-D3(BJ)": 11.01, "CCSD(T)": 11.11}, {"member": "e⁻ + GeCl2(NH2)2 → GeCl(NH2)2⁺ + Cl + 2 e⁻", "ωB97M-V": 10.93, "PBE0-D3(BJ)": 10.91, "r²SCAN-D4": 10.97, "B2GP-PLYP-D3(BJ)": 10.88, "CCSD(T)": 10.94}, {"member": "e⁻ + SnCl2(NH2)2 → SnCl(NH2)2⁺ + Cl + 2 e⁻", "ωB97M-V": 11.07, "PBE0-D3(BJ)": 11.02, "r²SCAN-D4": 11.12, "B2GP-PLYP-D3(BJ)": 11.01, "CCSD(T)": 11.1}], "agreement": {"margin": 0.05, "all methods": {"on_each_member's_sign": {"agree": 6, "disagree": 0}, "on_each_pair's_order": {"agree": 13, "disagree": 0, "too_close_to_tell": 2}}, "PBE0-D3(BJ) against ωB97M-V": {"on_each_member's_sign": {"agree": 6, "disagree": 0}, "on_each_pair's_order": {"agree": 13, "disagree": 0, "too_close_to_tell": 2}, "mean_difference": -0.04, "mean_absolute_difference_as_percent_of_the_mean_size": 0.4, "mean_absolute_difference_in_changes_between_members_as_percent_of_their_mean_size": 9.4}, "r²SCAN-D4 against ωB97M-V": {"on_each_member's_sign": {"agree": 6, "disagree": 0}, "on_each_pair's_order": {"agree": 13, "disagree": 0, "too_close_to_tell": 2}, "mean_difference": 0.025, "mean_absolute_difference_as_percent_of_the_mean_size": 0.3, "mean_absolute_difference_in_changes_between_members_as_percent_of_their_mean_size": 8.0}, "B2GP-PLYP-D3(BJ) against ωB97M-V": {"on_each_member's_sign": {"agree": 6, "disagree": 0}, "on_each_pair's_order": {"agree": 14, "disagree": 0, "too_close_to_tell": 1}, "mean_difference": -0.0267, "mean_absolute_difference_as_percent_of_the_mean_size": 0.3, "mean_absolute_difference_in_changes_between_members_as_percent_of_their_mean_size": 12.4}, "CCSD(T) against ωB97M-V": {"on_each_member's_sign": {"agree": 6, "disagree": 0}, "on_each_pair's_order": {"agree": 13, "disagree": 0, "too_close_to_tell": 2}, "mean_difference": 0.0333, "mean_absolute_difference_as_percent_of_the_mean_size": 0.3, "mean_absolute_difference_in_changes_between_members_as_percent_of_their_mean_size": 9.8}}}, {"quantity": "the threshold at 0 K of dissociative attachment, with the electron on what remains, in eV", "methods_and_checks": ["A threshold is the least energy that an electron has to bring for the parts at rest, with no barrier or resonance calculated, and a negative one means that the step gives out energy. Single points in PySCF, in a triple-zeta basis with diffuse functions (quadruple zeta for CCSD(T)), on ωB97X-D3(BJ) structures, with a shared spin–orbit shift and, unless the value is vertical, zero-point energy. A member may never have been made. Each ion has the lowest form that any start reached. Other isomers weren't searched for, and may lie lower. Thresholds of attachment aren't checked against measurements."], "members": [{"member": "e⁻ + TiCl2(NH2)2 → TiCl(NH2)2⁻ + Cl", "note": "ωB97M-V is 0.37 eV from CCSD(T) for this value, so the main value is unsure. CCSD(T) is unsure, since its triples move it by 0.72 eV for this value. Its own record has more doubts.", "ωB97M-V": 3.51, "PBE0-D3(BJ)": 3.67, "r²SCAN-D4": 4.08, "B2GP-PLYP-D3(BJ)": 3.89, "CCSD(T)": 3.88}, {"member": "e⁻ + ZrCl2(NH2)2 → ZrCl(NH2)2⁻ + Cl", "ωB97M-V": 4.63, "PBE0-D3(BJ)": 4.69, "r²SCAN-D4": 4.79, "B2GP-PLYP-D3(BJ)": 4.6, "CCSD(T)": 4.44}, {"member": "e⁻ + HfCl2(NH2)2 → HfCl(NH2)2⁻ + Cl", "ωB97M-V": 4.86, "PBE0-D3(BJ)": 4.84, "r²SCAN-D4": 4.97, "B2GP-PLYP-D3(BJ)": 4.78, "CCSD(T)": 4.6}, {"member": "e⁻ + SiCl2(NH2)2 → SiCl(NH2)2⁻ + Cl", "ωB97M-V": 3.36, "PBE0-D3(BJ)": 3.41, "r²SCAN-D4": 3.48, "B2GP-PLYP-D3(BJ)": 3.39, "CCSD(T)": 3.36}, {"member": "e⁻ + GeCl2(NH2)2 → GeCl(NH2)2⁻ + Cl", "ωB97M-V": 1.62, "PBE0-D3(BJ)": 1.73, "r²SCAN-D4": 1.71, "B2GP-PLYP-D3(BJ)": 1.69, "CCSD(T)": 1.68}, {"member": "e⁻ + SnCl2(NH2)2 → SnCl(NH2)2⁻ + Cl", "ωB97M-V": 1.02, "PBE0-D3(BJ)": 1.07, "r²SCAN-D4": 1.05, "B2GP-PLYP-D3(BJ)": 0.95, "CCSD(T)": 1.0}], "agreement": {"margin": 0.05, "all methods": {"on_each_member's_sign": {"agree": 6, "disagree": 0}, "on_each_pair's_order": {"agree": 15, "disagree": 0}}, "PBE0-D3(BJ) against ωB97M-V": {"on_each_member's_sign": {"agree": 6, "disagree": 0}, "on_each_pair's_order": {"agree": 15, "disagree": 0}, "mean_difference": 0.0683, "mean_absolute_difference_as_percent_of_the_mean_size": 2.4, "mean_absolute_difference_in_changes_between_members_as_percent_of_their_mean_size": 3.8}, "r²SCAN-D4 against ωB97M-V": {"on_each_member's_sign": {"agree": 6, "disagree": 0}, "on_each_pair's_order": {"agree": 15, "disagree": 0}, "mean_difference": 0.18, "mean_absolute_difference_as_percent_of_the_mean_size": 5.7, "mean_absolute_difference_in_changes_between_members_as_percent_of_their_mean_size": 10.3}, "B2GP-PLYP-D3(BJ) against ωB97M-V": {"on_each_member's_sign": {"agree": 6, "disagree": 0}, "on_each_pair's_order": {"agree": 15, "disagree": 0}, "mean_difference": 0.05, "mean_absolute_difference_as_percent_of_the_mean_size": 3.5, "mean_absolute_difference_in_changes_between_members_as_percent_of_their_mean_size": 9.8}, "CCSD(T) against ωB97M-V": {"on_each_member's_sign": {"agree": 6, "disagree": 0}, "on_each_pair's_order": {"agree": 15, "disagree": 0}, "mean_difference": -0.00667, "mean_absolute_difference_as_percent_of_the_mean_size": 4.7, "mean_absolute_difference_in_changes_between_members_as_percent_of_their_mean_size": 13.8}}}]}